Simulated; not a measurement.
{"conductor": "CuAl2 (θ phase)", "grain_boundary": "asymmetric 31° boundary (-5 -3 4)/(-3 2 1)", "guest": "O", "series": ["One O atom in each repeat of the asymmetric 31° boundary (-5 -3 4)/(-3 2 1) of CuAl2 (θ phase)"], "method_of_the_energies": "Plane-wave PAW DFT in our DFT code, at 0 K, without vibrations or spin–orbit coupling. The periodic cell has 236 atoms, and two boundaries about 15 Å apart, which an inversion makes alike. r²SCAN relaxed its atoms (to 0.015 eV/Å, on a coarser mesh, and without the program's test for saddles) and its third vector. The energies are single points on a mesh of 18 k-points in the whole zone, in a single layer along the normal, with a Gaussian smearing of 0.15 eV extrapolated to none, and with the search for lower electronic states on. Those in PBEsol and RPBE are on r²SCAN's structures, scaled evenly to each method's own bulk volume. The plane waves fade out smoothly around 540 eV in r²SCAN, 510 eV in PBEsol and 510 eV in RPBE. The segregation energy is the cost of moving the guest to the boundary from the perfect crystal, so a negative one favours the boundary. In the perfect crystal the guest is taken as an added atom, and has the lowest of 2 forms that r²SCAN relaxed, in holes that a learned potential proposed. That cell is fixed, and has 144 sites and 66 k-points. Any of the host's formula units that are gained or lost count at the bulk's energy. The clean boundary has the same cutoffs and k-points.", "method_of_the_resistance": "Landauer transmission at zero bias between two semi-infinite perfect crystals, from plane-wave PAW DFT in our DFT code, in r²SCAN, PBEsol and LAK (the meta-GGA of Lebeda, Aschebrock and Kümmel), all on one structure. The junction's potential comes from a slab of 346 atoms, with about 15 Å or more of each crystal, k-points that span 38 Å or more, a Gaussian smearing of 0.1 eV and no search for lower electronic states. Each crystal's potential comes from a bulk run of its own. The plane waves fade out smoothly around 540 eV in r²SCAN, 510 eV in PBEsol and 570 eV in LAK. The conductance per area, G, is averaged over the electrons' energies at 300 K, with the atoms at rest, and is summed over 42 inequivalent k-points in r²SCAN, on a fixed mesh of 10×8. With G₁ and G₂ the perfect crystals' ballistic conductances, the specific resistance is 1/G − (1/G₁ + 1/G₂)/2, a formula that takes the arriving electrons' directions to be randomised. 1 fΩ m² is 10⁻¹⁵ Ω m². The junction is one boundary of the periodic cell, cut midway to the next on each side, and not relaxed again. The program's second, refined self-consistent run was left out.", "structure_found_by": "The clean boundary is the lowest that r²SCAN relaxed after a search on learned potentials. The learned potential PET-MAD relaxed one O atom in each of 199 of the boundary's holes, which gave 88 unlike sites that lie within 4 Å of its plane and beside a disturbed atom. This series takes that potential's three lowest, and others spread evenly over its ranks. This one was number 2 from the lowest, and r²SCAN relaxed it, with no annealing. The guests repeat with the cell.", "tests": "For three lone O and C atoms at such boundaries in Ru and Cu, finer meshes at the boundary changed the segregation energy by at most 0.025 eV (2.5%). A finer sum over k-points, with 15 Å of each crystal in place of 11, changed the added resistance by at most 3% of itself. Thicker grains weren't tested with a guest. Without one, grains about 1.7 times as thick changed the resistance by 7% in MoSi2, by 4% in Cu and by under 2% in seven other conductors. On 15 ordered grain boundaries in 11 conductors, 25 Å of each crystal in the slab changed the resistance by at most 0.5%. As a second code, SIESTA with TBtrans repeated 21 of our smaller general boundaries and faults in PBEsol, on the same structures and by the same formula. Of those, 9 had guests, and all were drawn at random. Our DFT code's whole resistance differed from SIESTA's by a median 0.9%, and by at most 19%.", "lab_check": "We found no usable measurement of what a known amount of an impurity adds to a boundary's resistance. On elemental metals' clean boundaries this method missed its lab check, as in earlier studies, since real polycrystals resisted up to several times as much. These energies haven't been compared with measurements.", "geometry": {"chosen": "At random, from the boundaries with unlike planes on the two sides that fit a small periodic cell, are turned by over 15° and lie over 10° from a symmetric one. It stands for a general boundary, but isn't a draw from a real film's.", "lower grain": {"plane": "(-5 -3 4)", "along_x": "[1 -3 -1]"}, "upper grain": {"plane": "(-3 2 1)", "along_x": "[-1 -1 -1]"}, "disorientation_deg": 31, "that_smallest_equivalent_rotation's_axis_from_the_boundary's_normal_deg": 90, "largest_strain_of_either_grain_in_the_plane_percent": 0.4, "r²SCAN_lattice_constants_A": [6.001, 6.001, 4.8]}, "guests_per_nm2": 0.91, "segregation_energy_eV": {"r²SCAN": -0.02, "PBEsol": -0.04, "RPBE": -0.04}, "resistance": {"r²SCAN": {"specific_resistance_fOhm_m2": 1.06, "conductance_per_fOhm_m2": 0.4726, "perfect_crystal's_ballistic_conductance_per_fOhm_m2": {"lower grain": 0.962, "upper grain": 0.933}, "percent_of_channels_reflected": {"lower grain": 50.9, "upper grain": 49.3}, "percent_that_must_reflect_for_want_of_a_channel_at_the_same_wavevector_of_this_cell": {"lower grain": 7.0, "upper grain": 4.0}, "change_in_the_resistance_on_every_other_k_point_percent": 1.7}, "PBEsol": {"specific_resistance_fOhm_m2": 0.99, "conductance_per_fOhm_m2": 0.4972, "perfect_crystal's_ballistic_conductance_per_fOhm_m2": {"lower grain": 0.995, "upper grain": 0.964}, "percent_of_channels_reflected": {"lower grain": 50.0, "upper grain": 48.4}, "percent_that_must_reflect_for_want_of_a_channel_at_the_same_wavevector_of_this_cell": {"lower grain": 6.0, "upper grain": 3.0}, "change_in_the_resistance_on_every_other_k_point_percent": 2.6}, "LAK": {"specific_resistance_fOhm_m2": 1.1, "conductance_per_fOhm_m2": 0.4604, "perfect_crystal's_ballistic_conductance_per_fOhm_m2": {"lower grain": 0.944, "upper grain": 0.915}, "percent_of_channels_reflected": {"lower grain": 51.2, "upper grain": 49.7}, "percent_that_must_reflect_for_want_of_a_channel_at_the_same_wavevector_of_this_cell": {"lower grain": 7.0, "upper grain": 4.0}, "change_in_the_resistance_on_every_other_k_point_percent": 1.5}}, "its_range_across_methods_as_percent_of_their_mean": 10.0, "resistivity_that_one_such_boundary_across_a_line_every_10_nm_would_add_uOhm_cm": {"r²SCAN": 10.6, "PBEsol": 9.9, "LAK": 11.0}, "the_clean_boundary": {"r²SCAN_energy_J_m2": 0.49, "specific_resistance_fOhm_m2": {"r²SCAN": 0.999, "PBEsol": 0.932, "LAK": 1.03}}, "added_resistance": {"fOhm_m2": {"r²SCAN": 0.061, "PBEsol": 0.059, "LAK": 0.061}, "as_percent_of_the_clean": {"r²SCAN": 6.1, "PBEsol": 6.3, "LAK": 5.9}, "agreement": "Every method has the resistance rise.", "fOhm_m2_on_every_other_k_point": {"r²SCAN": 0.073, "PBEsol": 0.068, "LAK": 0.073}}, "the_boundary": {"about": "In r²SCAN, against the perfect crystal with as many atoms. An atom is disturbed if its dozen or so nearest neighbours lie, as a root mean square, over 0.24 Å from their places on either side, where one of the wrong element counts as missing. Those counts, the distances and the holes are of the host's atoms alone. A guest's neighbours reach to 1.25 times its shortest bond to another element, allowing for the atoms' sizes.", "guests": [{"height_over_the_boundary's_plane_A": -2.4, "neighbours_A": [["Al", 1.86], ["Al", 1.88], ["Al", 1.92], ["Al", 1.96]], "Voronoi_volume_A3": 10.6}], "the_guest_in_the_bulk": {"sort": "an added atom", "neighbours_A": [["Al", 1.92], ["Al", 1.92], ["Al", 1.92], ["Al", 1.92]], "Voronoi_volume_A3": 10.6}, "farthest_that_a_host_atom_moved_A": 0.28, "with_the_guests": {"repeat's_area_A2": 110.3, "excess_volume_A3_per_A2": 0.1, "disturbed_atoms_per_nm2": 42.6, "thickness_of_their_layer_A": 7.5, "change_in_pairs_within_2.96_A_per_nm2": {"Al–Al": 19.0, "Al–Cu": -2.7, "Cu–Cu": -0.9}, "shortest_distances_A": {"Al–Al": {"here": 2.62, "in_the_bulk": 2.7}, "Al–Cu": {"here": 2.34, "in_the_bulk": 2.56}, "Cu–Cu": {"here": 2.35, "in_the_bulk": 2.4}}, "roomiest_hole's_distance_to_its_atoms_A": {"here": 2.17, "in_the_bulk": 1.85}}, "clean": {"repeat's_area_A2": 110.3, "excess_volume_A3_per_A2": 0.05, "disturbed_atoms_per_nm2": 42.6, "thickness_of_their_layer_A": 7.5, "change_in_pairs_within_2.96_A_per_nm2": {"Al–Al": 19.9, "Al–Cu": -2.7, "Cu–Cu": -0.9}, "shortest_distances_A": {"Al–Al": {"here": 2.62, "in_the_bulk": 2.7}, "Al–Cu": {"here": 2.34, "in_the_bulk": 2.56}, "Cu–Cu": {"here": 2.35, "in_the_bulk": 2.4}}, "roomiest_hole's_distance_to_its_atoms_A": {"here": 2.13, "in_the_bulk": 1.85}}}, "structure": {"repeat_in_the_plane_A": [[9.7691, 0.0, 0.0], [3.799, 11.289, 0.0]], "lower_crystal": {"fills_the_heights_below_A": 0.0, "vectors_A": [[-9.7691, 0.0, 0.0], [-3.799, -11.289, 0.0], [3.1029, 3.6834, 0.7826]], "atoms_A": [["Cu", 4.945, 4.665, 0.39], ["Cu", 4.364, 6.385, 1.958], ["Al", 1.897, 4.62, -2.565], ["Al", 6.161, 6.907, 0.218], ["Al", 4.988, 5.257, -2.099], ["Al", 3.07, 6.271, -0.249]]}, "atoms_between_A": [["Al", 6.173, 6.907, 0.219], ["Al", 10.505, 5.023, 0.251], ["Cu", 4.942, 4.658, 0.368], ["Cu", 11.714, 10.309, 0.388], ["Al", 6.174, 9.971, 0.548], ["Al", 10.498, 8.083, 0.577], ["Al", 9.253, 10.594, 0.998], ["Al", 3.82, 8.707, 1.03], ["Cu", 1.259, 2.714, 1.156], ["Cu", 8.038, 8.382, 1.186], ["Al", 5.478, 2.323, 1.284], ["Al", 9.817, 0.466, 1.33], ["Al", 8.595, 2.976, 1.768], ["Al", 3.125, 1.089, 1.826], ["Cu", 4.37, 6.389, 1.941], ["Cu", 7.357, 0.718, 1.981], ["Al", 3.127, 4.168, 2.084], ["Al", 8.6, 6.063, 2.094], ["Al", 6.271, 4.767, 2.529], ["Al", 11.666, 6.684, 2.563], ["Cu", 10.473, 4.44, 2.748], ["Cu", 7.469, 10.091, 2.809], ["Al", 6.216, 7.884, 2.873], ["Al", 11.662, 9.711, 2.9], ["Al", 4.986, 10.385, 3.388], ["Al", 9.308, 8.471, 3.407], ["Cu", 6.801, 2.472, 3.475], ["Cu", 3.771, 8.141, 3.509], ["Al", 5.513, 0.276, 3.65], ["Al", 1.252, 2.158, 3.661], ["Al", 4.266, 2.72, 3.96], ["Al", 8.773, 0.876, 4.116], ["Cu", 9.846, 6.164, 4.29], ["Al", 4.26, 5.722, 4.336], ["Cu", 3.03, 0.513, 4.365], ["Al", 8.721, 3.801, 4.465], ["Al", 7.406, 6.436, 4.787], ["Cu", 6.271, 4.163, 5.019], ["Al", 1.838, 4.532, 5.111], ["Cu", 12.972, 9.939, 5.131], ["Al", 11.677, 7.715, 5.16], ["Al", 7.376, 9.441, 5.305], ["O", 5.968, 0.264, 5.478], ["Al", 5.087, 8.207, 5.655], ["Cu", 9.269, 7.903, 5.948], ["Cu", 2.39, 2.215, 5.978], ["Al", 6.853, 1.884, 6.01], ["Al", 10.646, 10.047, 6.13], ["Al", 5.167, 11.215, 6.329], ["Al", 4.277, 3.737, 6.396], ["Cu", 5.602, 5.932, 6.429], ["Al", 4.328, 0.524, 6.525], ["Al", 9.394, 5.477, 6.659], ["Al", 9.787, 2.545, 6.724], ["Al", 3.208, 6.227, 6.949], ["Cu", 8.711, 0.326, 6.987], ["Al", 3.323, 9.165, 7.464], ["Al", 7.374, 7.452, 7.5], ["Cu", 8.653, 9.639, 7.642], ["Al", 10.806, 7.631, 7.898], ["Al", 6.61, 4.385, 8.004], ["Cu", 5.306, 2.23, 8.04], ["Al", 1.634, 4.38, 8.1], ["Cu", 5.018, 7.419, 8.215], ["Al", 2.743, 1.936, 8.493], ["Al", 6.292, 9.922, 8.544], ["Al", 7.728, 1.934, 8.644], ["Cu", 8.981, 4.119, 8.648], ["Cu", 4.082, 4.327, 8.724], ["Al", 11.084, 10.297, 8.807], ["Al", 0.305, 0.179, 9.185], ["Al", 4.831, 0.185, 9.365], ["Cu", 2.792, 6.239, 9.471], ["Cu", 7.706, 6.066, 9.556], ["Al", 8.832, 8.334, 9.788], ["Al", 3.908, 8.434, 10.009], ["Al", 10.122, 5.829, 10.22], ["Cu", 6.418, 8.047, 10.262], ["Cu", 11.26, 8.14, 10.325], ["Al", 10.156, 2.764, 10.342], ["Al", 5.245, 5.833, 10.35], ["Al", 5.262, 2.842, 10.445], ["Al", 2.708, 4.105, 10.892], ["Al", 7.647, 4.016, 10.917], ["Cu", 5.289, 10.095, 11.037], ["Al", 2.658, 1.027, 11.061], ["Cu", 10.089, 10.107, 11.076], ["Al", 7.545, 1.026, 11.151], ["Cu", 0.228, 0.709, 11.775], ["Al", 7.64, 9.766, 11.805], ["Cu", 5.084, 0.71, 11.851], ["Al", 12.49, 9.86, 11.889], ["Al", 2.78, 6.71, 12.012], ["Al", 7.678, 6.672, 12.013], ["Al", 5.185, 7.955, 12.523], ["Al", 10.02, 7.957, 12.525], ["Cu", 3.911, 2.648, 12.599], ["Cu", 8.846, 2.642, 12.641], ["Al", 10.077, 4.856, 12.728], ["Al", 5.19, 4.832, 12.802], ["Al", 1.489, 2.341, 13.324], ["Al", 6.374, 2.351, 13.342], ["Cu", 2.733, 4.581, 13.417], ["Cu", 7.633, 4.569, 13.432], ["Al", 5.29, 10.6, 13.545], ["Al", 10.161, 10.605, 13.585], ["Al", 8.741, 0.546, 14.051], ["Al", 3.836, 0.542, 14.061], ["Cu", 11.317, 6.528, 14.211], ["Cu", 6.436, 6.518, 14.227], ["Al", 7.683, 8.742, 14.286], ["Al", 12.566, 8.747, 14.303], ["Al", 8.874, 6.242, 14.905], ["Al", 3.992, 6.238, 14.916], ["Cu", 5.243, 8.48, 14.982], ["Cu", 10.119, 8.472, 14.992], ["Al", 3.995, 3.185, 15.118], ["Al", 8.886, 3.178, 15.133]], "upper_crystal": {"fills_the_heights_above_A": 15.381, "vectors_A": [[-4.8846, 0.0, 0.0], [1.0856, -11.289, 0.0], [-2.3837, 3.8727, 1.57]], "atoms_A": [["Cu", 11.303, 6.538, 14.205], ["Cu", 10.114, 8.476, 14.988], ["Al", 8.881, 3.184, 15.132], ["Al", 10.036, 7.957, 12.491], ["Al", 10.054, 4.891, 12.707], ["Al", 8.863, 6.25, 14.916]]}}, "run_times": ["relaxations of the guest in the boundary's holes, on the learned potential PET-MAD (236 atoms): 682 s on 32 vCPUs (AMD EPYC).", "r²SCAN relaxation of the boundary with its guest, in our DFT code (236 atoms): 407 s on 16 vCPUs (Intel Xeon Platinum 8488C).", "r²SCAN single points of the grains' perfect crystals, in our DFT code (6 atoms): 6 s on one H200.", "r²SCAN relaxation of the clean boundary, in our DFT code (234 atoms): 15 s on one H200.", "relaxations of the guest in the perfect crystal's holes, on the learned potential PET-MAD (145 atoms): 331 s on 32 vCPUs (AMD EPYC).", "r²SCAN relaxation of the guest in the perfect crystal, in our DFT code, 2 runs (145 atoms): 13 to 18 s each on one H200.", "r²SCAN single point of the perfect supercell, in our DFT code, 2 runs (144 atoms): 9 to 60 s each on one H200.", "r²SCAN single point of the guest in the perfect crystal, in our DFT code (145 atoms): 54 s on one H200.", "PBEsol relaxation of the bulk, in our DFT code (6 atoms): 36 s on 16 vCPUs (AMD EPYC).", "PBEsol single point of the guest in the perfect crystal, in our DFT code (145 atoms): 36 s on one H200.", "PBEsol single point of the perfect supercell, in our DFT code (144 atoms): 23 s on one H200.", "RPBE relaxation of the bulk, in our DFT code (6 atoms): 35 s on 16 vCPUs (AMD EPYC).", "RPBE single point of the guest in the perfect crystal, in our DFT code (145 atoms): 38 s on one H200.", "RPBE single point of the perfect supercell, in our DFT code (144 atoms): 26 s on one H200.", "r²SCAN single point of the bicrystal with its guests, in our DFT code (236 atoms): 1,235 s on 32 vCPUs (Intel Xeon).", "r²SCAN single points of the grains' perfect crystals, in our DFT code (6 atoms): 16 s on one H100.", "PBEsol single point of the bicrystal with its guests, in our DFT code (236 atoms): 584 s on 32 vCPUs (Intel Xeon).", "PBEsol single points of the grains' perfect crystals, in our DFT code (6 atoms): 13 s on one H100.", "RPBE single point of the bicrystal with its guests, in our DFT code (236 atoms): 311 s on 32 vCPUs (AMD EPYC).", "RPBE single points of the grains' perfect crystals, in our DFT code (6 atoms): 15 s on one H100.", "r²SCAN single point of the bicrystal, in our DFT code (234 atoms): 45 s on one H100.", "PBEsol single point of the bicrystal, in our DFT code (234 atoms): 30 s on one H100.", "RPBE single point of the bicrystal, in our DFT code (234 atoms): 33 s on one H100.", "r²SCAN transmission in our DFT code, 2 runs (345 to 346 atoms): 146 to 157 s each on one H100.", "PBEsol transmission in our DFT code, 2 runs (345 to 346 atoms): 131 to 136 s each on one H100.", "LAK transmission in our DFT code, 2 runs (345 to 346 atoms): 161 to 192 s each on one H100.", "r²SCAN relaxation of the boundary with its guests taken out again, in our DFT code (234 atoms): 307 s on 16 vCPUs (AMD EPYC 9755)."]}